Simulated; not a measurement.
{"formula": "TlI", "space_group": "Pm-3m", "property": "the optical frequencies, with the atoms that move in each", "method": {"name": "lattice dynamics at Γ, starting from the crystal as relaxed in MS2", "program": "VASP 6.6.1", "run_in": "MS2", "as_run": ["VASP calculated the vibrations at Γ from displacements in MS2, for the relaxed crystal."], "in_general": "The harmonic frequencies at the zone centre of the primitive cell are calculated in the ground state's own method and magnetic order, for a metal or an insulator. They leave out the longitudinal shift, anharmonicity and the rest of the zone, so they can't show that a crystal is stable. Against 15 or more crystals' measurements, r²SCAN's and HSE06's highest frequency was typically 2 or 3% off, more if soft. Our DFT code gives the force constants, or VASP the forces on displaced atoms, from which our own scripts take them. The scripts impose the crystal's symmetry and the acoustic sum rule, and find the modes."}, "notes": ["VASP calculated the vibrations at Γ from displacements in MS2, for the relaxed crystal."], "structure": {"cell": {"a": 4.195}, "sites": [["Tl", "1a", 0, 0, 0], ["I", "1b", 0.5, 0.5, 0.5]], "relaxed_in": "MS2", "starting_structure": "a calculated one from the Materials Project"}, "values": {"lowest_optical_vibration_at_Γ_in_cm⁻¹": 29, "highest_vibration_at_Γ_without_the_longitudinal_shift_in_cm⁻¹": 29}, "notes_on_the_results": {"notes": ["Optical vibrations at Γ in cm⁻¹: 29 (×3). Its kinetic energy is 62% I and 38% Tl. In a polar crystal these are the transverse frequencies.", "Each element's frequency in cm⁻¹, if one of its atoms moved in every primitive cell, all in step, with the other atoms held, as a root mean square over sites and directions: Tl 18 and I 23. The root mean square of all the frequencies at Γ, with the three acoustic ones as zero, is 20 cm⁻¹."]}, "run_times": {"this_calculation": ["VASP, MS2 forces in one displaced cell for Γ phonons, 2 runs (2 atoms, 256 k-points): 27 to 35 s each on 16 vCPUs."]}}